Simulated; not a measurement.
{"formula": "UIr", "space_group": "Cmcm", "property": "Mössbauer parameters", "of": {"nucleus": "193Ir"}, "method": {"name": "r²SCAN", "program": "dft", "known_error": "These runs use the DFT code's usual PAW data, as the ground state did."}, "notes": ["The hyperfine field rests on the calculated magnetic order, leaves out its orbital and dipolar parts, which can be as large, and isn't given as a value. It has hardly been tested at this nucleus, and may be several times off.", "Spin–orbit coupling is left out, which can move the gradients at and beside U and Ir. In our tests it moved some heavy elements' by next to nothing, and Bi's in Bi₂Se₃ by over half.", "The gradients are those of the magnetic state, whose order, uneven filling of the orbitals or slight distortion can give a site a gradient or an asymmetry that the structure's symmetry forbids.", "The remaining notes are on the crystal's structure and ground state.", "A partly filled 5f shell has several states in r²SCAN, and a calculation can end in one that is up to 0.1 eV per atom above the lowest, with another gap and another ranking of the magnetic orders. In our tests, r²SCAN's volumes for metals with moments on uranium ran from 4% too small to 7% too large.", "DFT can miss strong correlation in the 5f bands of uranium, so the real states at the Fermi level may be quite different.", "r²SCAN can give a metal moments that are too large, or that the real one lacks, and can choose the wrong order."], "caution": "The crystal's structure or ground state is in some doubt; see the notes after the results.", "values": {"sites": {"Ir": {"isomer_shift_mm_per_s": 2.95, "quadrupole_splitting_mm_per_s": -3.38, "Vzz_1e21_V_per_m2": -20.1, "asymmetry": 0.76, "Vzz_axis": "along b (towards a neighbouring U)", "contact_hyperfine_field_T": null}}}, "structure": {"cell": {"a": 3.835, "b": 10.896, "c": 4.059}, "sites": [["U", "4c", 0, 0.1355, 0.25], ["Ir", "4c", 0, 0.4022, 0.25]], "relaxed_in": "r²SCAN", "starting_structure": "a calculated one from the Materials Project"}, "ground_state": {"method": "r²SCAN", "program": "dft", "energy_above_hull_meV_per_atom": 0, "magnetic_order": "antiferromagnetic", "kind_of_order_is_decided_in_this_method": false}, "notes_on_the_results": {"notes": ["The parameters are for atoms at rest. Velocities are for the γ ray of 73 keV. The splitting has the sign of eQVzz, for the ground level's tabulated quadrupole moment Q of +751 mb (Stone, IAEA, INDC(NDS)-0833, 2021).", "At Ir the calculation gives a contact hyperfine field of size 57.6 T.", "By Löwdin's projections in the DFT code, Ir's d orbitals hold 7.86 electrons, and dxy + dx²−y² − (dxz + dyz)/2 − dz² is 0.00, with z along the axis of Vzz. These counts move charge from anions to cations, so they compare only between sites with like neighbours, and to about 0.03 electron. A positive imbalance makes Vzz more positive, but uneven p orbitals, which aren't counted, often outweigh it.", "The isomer shift is against Ir metal, from the density at the nucleus by a straight line that is fitted to the measured shifts of 7 sites. So few sites make the known error itself unsure, and five of them are complex ions, which we calculated in salts of our own choice.", "The remaining notes are on the crystal's structure and ground state.", "The crystal's relaxation began in space group P2_1 with 16 atoms in the primitive cell, and ended within 0.03 Å of the higher symmetry of space group Cmcm.", "The ground state's moments on uranium are the spins alone, without the orbital moments that spin–orbit coupling brings. The real moments on uranium, and their order, may be quite different, and in many such metals they vanish.", "The magnetic order is undecided, since the lowest states are too close to rank with confidence."]}, "run_times": {"this_property": ["r²SCAN single point with electric field gradients (16 atoms, 576 k-points, spin-polarised): 6.0 min on 16 vCPUs (Intel Xeon).", "r²SCAN single point with electric field gradients on a coarser k-mesh as a check (16 atoms, 270 k-points, spin-polarised): 4.1 min on 16 vCPUs (Intel Xeon).", "r²SCAN single point (16 atoms, 288 k-points, spin-polarised): 4.1 min on 16 vCPUs (AMD EPYC).", "Together these used 3.8 vCPU-hours."]}}